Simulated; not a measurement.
{"formula": "NaSr3Be3(BO3)3F4", "space_group": "R3m", "property": "dielectric response", "method": {"name": "r²SCAN perturbation theory, at 0 K", "program": "dft", "known_error": "In our tests against measurements, in r²SCAN, electronic permittivities of main-group and closed-shell compounds were typically 4% too high (65 crystals), and static ones under 20 were 4% off (85, mostly measured at room temperature)."}, "notes": ["The indices and the reflectance, at normal incidence, hold well below the gap and above the vibrations, and the polarisability is by Clausius and Mossotti's relation. A single permittivity is a mean over directions, and the single index and the reflectance follow from the mean electronic permittivity. The principal indices are listed lowest first, and the birefringence is their spread.", "Tensors have x along a and y in the plane of a and b, and a Born tensor is that of the atom at its site's listed position, with a row for each direction of the field. An element's sites are numbered in the structure's order.", "The listed frequencies are harmonic, at Γ and transverse, with each degenerate set given once. Stability away from Γ wasn't calculated.", "The static permittivity is for a cell that keeps its shape, so it leaves out any part from a piezoelectric strain.", "The remaining notes are on the crystal's structure and ground state.", "The gap in r²SCAN is typically 20 to 30% too narrow, by our tests."], "caution": "Some of these results are doubtful; see the notes after them.", "structure": {"cell": {"a": 10.506, "c": 8.373}, "sites": [["Na", "3a", 0, 0, 0.0003], ["Sr", "9b", 0.1308, 0.8692, 0.6671], ["Be", "9b", 0.242, 0.758, 0.9687], ["B", "9b", 0.1556, 0.8444, 0.1921], ["O", "9b", 0.2297, 0.7703, 0.1554], ["O", "18c", 0.0059, 0.2413, 0.2095], ["F", "3a", 0, 0, 0.2788], ["F", "9b", 0.2397, 0.7603, 0.4977]], "relaxed_in": "r²SCAN", "starting_structure": "a measured one from the Crystallography Open Database"}, "values": {"static_permittivity": 8.22, "electronic_permittivity": 2.49, "ionic_permittivity": 5.73, "refractive_index": 1.58, "principal_refractive_indices": [1.54, 1.595, 1.595], "birefringence": 0.055, "reflectance_below_the_gap": 0.05, "electronic_polarisability_Å3_per_formula_unit": 21.1, "static_permittivity_tensor": [[9.13, 0, 0], [0, 9.13, 0], [0, 0, 6.4]], "electronic_permittivity_tensor": [[2.54, 0, 0], [0, 2.54, 0], [0, 0, 2.37]], "born_charges_e": [{"site": "Na", "mean": 1.11, "tensor": [[1.09, 0, 0], [0, 1.09, 0], [0, 0, 1.17]]}, {"site": "Sr", "mean": 2.46, "tensor": [[2.41, 0.12, 0.11], [0.12, 2.55, -0.06], [0.03, -0.02, 2.41]]}, {"site": "Be", "mean": 1.83, "tensor": [[1.68, 0.19, -0.21], [0.19, 1.9, 0.12], [-0.02, 0.01, 1.9]]}, {"site": "B", "mean": 1.97, "tensor": [[2.55, 0.07, -0.46], [0.07, 2.64, 0.27], [-0.44, 0.26, 0.72]]}, {"site": "O1", "mean": -1.68, "tensor": [[-1.85, 0.25, 0.36], [0.25, -1.57, -0.21], [0.23, -0.13, -1.62]]}, {"site": "O2", "mean": -1.67, "tensor": [[-2.02, -0.56, 0.05], [-0.49, -1.82, 0.22], [0.04, 0.26, -1.16]]}, {"site": "F1", "mean": -1.17, "tensor": [[-1.42, 0, 0], [0, -1.42, 0], [0, 0, -0.67]]}, {"site": "F2", "mean": -1.22, "tensor": [[-1.17, -0.06, 0.15], [-0.06, -1.24, -0.09], [0.15, -0.08, -1.24]]}], "infrared_active_frequencies_cm-1": [81, 110, 133, 136, 140, 155, 191, 195, 209, 235, 238, 257, 270, 285, 298, 313, 321, 402, 409, 467, 483, 553, 556, 609, 682, 726, 762, 778, 826, 875, 877, 996, 1041, 1273, 1281, 1346], "permittivity_that_each_adds": [1.52, 0.02, 0.21, 0.16, 1.11, 0.61, 0.0, 0.02, 0.0, 0.62, 0.05, 0.0, 0.19, 0.25, 0.02, 0.01, 0.03, 0.02, 0.01, 0.0, 0.08, 0.07, 0.01, 0.01, 0.18, 0.0, 0.0, 0.06, 0.01, 0.16, 0.06, 0.0, 0.02, 0.21, 0.0, 0.02], "other_optical_frequencies_cm-1": [22, 151, 181, 225, 368, 505, 868, 1304], "highest_polar_longitudinal_frequency_cm-1": 1384}, "ground_state": {"method": "r²SCAN", "program": "dft", "energy_above_hull_meV_per_atom": 44, "magnetic_order": "none"}, "notes_on_the_results": {"notes": ["Of the 5.73 that the ions add to the mean permittivity, 1.52 comes from the vibration at 81 cm⁻¹ (kinetic energy 31% Na, 26% O, 20% F and 15% Sr), 1.11 from that at 140 cm⁻¹ (40% Sr and 33% O) and 0.62 from that at 235 cm⁻¹ (65% F and 19% O). The polar vibrations' mean frequency, weighted by what each adds and taken over inverse squares, is 127 cm⁻¹.", "The lowest optical vibration's kinetic energy is 53% O and 44% Sr, and the highest one's 69% B and 30% O.", "The lowest vibration at Γ, at 22 cm⁻¹, is too near zero to tell whether the crystal would distort."]}, "run_times": {"this_property": ["r²SCAN DFPT Γ-point phonons, permittivity and Born charges with their ground state (23 atoms, 54 k-points, further k-points of its own for the field's response): 47 s on 16 vCPUs (AMD EPYC)."]}}